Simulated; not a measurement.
{"formula": "Ba2Zn2(PO4)2(TeO3)", "space_group": "P2_1/c", "property": "band gap under pressure", "method": {"name": "r²SCAN, from cells of slightly less and more volume with the shape and atoms relaxed, at 0 K", "program": "dft", "known_error": "In our tests of r²SCAN on nine mostly stiff crystals without moments, the gap's dE/d ln V was on average 1.0 eV from the measured one and its dE/dP 7 meV per GPa, though a soft crystal's error per GPa can be many times that."}, "notes": ["The slopes leave out spin–orbit coupling, which can change them.", "The remaining notes are on the crystal's structure and ground state.", "The gap in r²SCAN is typically 20 to 30% too narrow, by our tests."], "values": {"gap_slope_with_pressure_meV_per_GPa": 33.3, "gap_slope_with_log_volume_eV": -1.75, "least_direct_gap_slope_with_log_volume_eV": -2.45, "hydrostatic_bulk_modulus_GPa": 52.5}, "structure": {"cell": {"a": 7.031, "b": 16.15, "c": 9.805, "beta": 106.03}, "sites": [["Ba", "4e", 0.2231, 0.2398, 0.3865], ["Ba", "4e", 0.241, 0.5943, 0.9637], ["Zn", "4e", 0.0689, 0.5438, 0.3002], ["Zn", "4e", 0.3173, 0.6441, 0.5809], ["P", "4e", 0.274, 0.1013, 0.6641], ["P", "4e", 0.2956, 0.7139, 0.2733], ["Te", "4e", 0.3329, 0.0556, 0.1125], ["O", "4e", 0.1195, 0.6529, 0.2248], ["O", "4e", 0.1272, 0.1738, 0.626], ["O", "4e", 0.1436, 0.1321, 0.0326], ["O", "4e", 0.1516, 0.0197, 0.6557], ["O", "4e", 0.2125, 0.6995, 0.7175], ["O", "4e", 0.2123, 0.0189, 0.2514], ["O", "4e", 0.2396, 0.5379, 0.4895], ["O", "4e", 0.3674, 0.7193, 0.4368], ["O", "4e", 0.3951, 0.0944, 0.5572], ["O", "4e", 0.4051, 0.1124, 0.8186], ["O", "4e", 0.4609, 0.6872, 0.2094]], "relaxed_in": "r²SCAN", "starting_structure": "a measured one from the Crystallography Open Database"}, "ground_state": {"method": "r²SCAN", "program": "dft", "energy_above_hull_meV_per_atom": 0, "band_gap_eV": 4.66, "band_gap_with_spin_orbit_eV": 4.62, "magnetic_order": "none"}, "notes_on_the_results": {"notes": ["With 2% less and more volume (steps of 0.02 in ln V), and the shape and atoms relaxed, the pressure changes by +1.09 and −1.01 GPa, which is a bulk modulus of 52.5 GPa. Each 1% of volume changes a by 0.45%, b by 0.32% and c by 0.20%, and the angles too.", "The r²SCAN gap changes by +34 meV when squeezed and by −36 meV when stretched, so dE/d ln V is −1.75 eV and dE/dP is 33.3 meV per GPa.", "The least direct gap changes by +46 meV when squeezed and by −52 meV when stretched, so its dE/d ln V is −2.45 eV and its dE/dP is 46.7 meV per GPa."]}, "run_times": {"this_property": ["r²SCAN relaxation in a fixed cell, 7 runs (72 atoms, 40 k-points): from 75 s (3 steps) to 2.4 min (7 steps) on 16 vCPUs (AMD EPYC), summing to 13 min.", "r²SCAN single point with band energies, 3 runs (72 atoms, 12 k-points, bands at 25 k-points): 28 to 38 s each on 16 vCPUs (AMD EPYC), summing to 1.7 min.", "Together these used 3.9 vCPU-hours."]}}